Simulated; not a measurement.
{"formula": "KCu2TcBr8", "space_group": "P-1", "property": "orbital make-up of the electronic states", "method": {"name": "r²SCAN+U+rVV10 (U = 3 eV on Cu), with Löwdin's projections of the states", "program": "our DFT code", "known_error": "In our tests on eleven compounds of Cr to Ni, VASP's U, which acts on other orbitals than our DFT code's, gave the d states 1 to 9 points more of the valence edge, in one made the lowest empty state another band's, and moved the d states' centre up by up to 0.4 eV and the anion's p down by up to 0.6 in the five where those were compared, while another choice of orbitals often changes a share by 10 to 60% of itself."}, "notes": ["Our DFT code projects the states on free atoms' orbitals, made orthogonal by Löwdin's method, and our own script averages over energy, so counts and shares are approximate.", "A shell's centre is the mean energy of the middle 80% of its filled states, over all its element's atoms, and its marks are the means around their 10% and 90% points. Its count includes its share of the bonds, so a formally empty shell has one too.", "Energies are from the valence-band top, and states are counted down to −12 eV, or −17 for K 3p and Br 4p. A shell may have gaps between its marks, so its centre is a mean and needn't be a level. Weight in a distant band can pull a mark far out, and the centre too.", "The U lowers the filled states of the shell that it acts on and raises the empty ones, so these figures depend on its size.", "The shares of the highest filled and the lowest empty state are means over any states that are degenerate with them. Those within 0.3 eV can differ, since a flatter band nearby can outweigh that state.", "The rest of the states lies in shells that aren't named, such as most elements' outer s, or in no orbital, as between the atoms. Most metals' empty p shells aren't projected on, so their neighbours' counts and shares take in part of that weight.", "These states are calculated without spin–orbit coupling, which would split Br 4p.", "The remaining notes are on the crystal's structure and ground state.", "r²SCAN+U+rVV10 can choose the wrong magnetic order, or give one to a crystal that really has none."], "caution": "The crystal's structure or ground state is in some doubt; see the notes after the results.", "structure": {"cell": {"a": 6.36, "b": 6.722, "c": 8.542, "alpha": 71.74, "beta": 80.64, "gamma": 82.97}, "sites": [["K", "1a", 0, 0, 0], ["Cu", "2i", 0.475, 0.5234, 0.8116], ["Tc", "1g", 0, 0.5, 0.5], ["Br", "2i", 0.0811, 0.5155, 0.7789], ["Br", "2i", 0.1558, 0.8424, 0.3618], ["Br", "2i", 0.3575, 0.2998, 0.4599], ["Br", "2i", 0.5029, 0.7774, 0.9551]], "relaxed_in": "r²SCAN+U+rVV10 (U = 3 eV on Cu)", "starting_structure": "a calculated one from the Alexandria database"}, "values": {"filled_shells": {"K 3p": {"electrons_per_atom": 6.0, "centre_eV": -12.74, "lower_mark_eV": -12.8, "upper_mark_eV": -12.7}, "Cu 3d": {"electrons_per_atom": 9.7, "centre_eV": -2.53, "lower_mark_eV": -3.9, "upper_mark_eV": -0.9}, "Tc 4d": {"electrons_per_atom": 5.3, "centre_eV": -2.94, "lower_mark_eV": -4.4, "upper_mark_eV": -0.5}, "Br 4p": {"electrons_per_atom": 5.4, "centre_eV": -2.35, "lower_mark_eV": -4.3, "upper_mark_eV": -0.6}}, "shares_within_0.3_eV_of_the_valence_band_top_percent": {"Br 4p": 61, "Cu 3d": 27, "Tc 4d": 11, "the rest": 2}, "shares_within_0.3_eV_of_the_conduction_band_bottom_percent": {"Br 4p": 51, "Cu 3d": 44, "Tc 4d": 2, "the rest": 3}, "shares_of_the_highest_filled_state_percent": {"Br 4p": 62, "Cu 3d": 27, "Tc 4d": 9, "the rest": 1}, "shares_of_the_lowest_empty_state_percent": {"Cu 3d": 48, "Br 4p": 45, "Tc 4d": 3, "the rest": 3}}, "ground_state": {"method": "r²SCAN+U+rVV10", "program": "our DFT code", "energy_above_hull_meV_per_atom": 45, "magnetic_order": "antiferromagnetic"}, "notes_on_the_results": {"notes": ["The highest energy at which K 3p holds most of the states is −12.62 eV, and the next band begins 7.55 eV above that.", "The remaining notes are on the crystal's structure and ground state.", "The electrons with a U may settle in several states, and this is the lowest that a search found in this cell.", "The crystal has moments on Tc, which has no U, and in our tests on such compounds so narrow a gap in r²SCAN+U+rVV10 was typically a seventh of HSE06's."]}, "run_times": {"this_property": ["Our DFT code, r²SCAN+U+rVV10 single point with density of states (24 atoms, 48 k-points, 294-point k-mesh for the density of states, spin-polarised): 4.0 min on 16 vCPUs (Intel Xeon)."]}}